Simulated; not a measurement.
{"material": "amorphous Sb₃₃Se₆₇", "nominal_atomic_percent": {"Sb": 33.0, "Se": 67.0}, "how_its_cells_were_made": "A learned potential (a NEP) cooled 6 melts of about 100 atoms (starting temperature 1200 K) at 0.7 to 2.1 K/ps, under 0.3 GPa, and another, PET-MAD, annealed them. VASP, in r²SCAN+rVV10 without spin, then relaxed each glass's atoms and volume at 0 K. The melts were cooled under a load, which was chosen to bring six trial glasses near their measured densities. So fast a quench leaves more disorder than a real glass has, and the composition may really crystallise or unmix.", "cell": "Number 5 of 6. One cell's values scatter about the glass's.", "atoms_in_the_cell": {"Sb": 32, "Se": 65}, "structure": {"method": "A learned potential's quench, last relaxed in r²SCAN+rVV10 by our DFT code.", "cubic_cell_side_angstrom": 14.271, "positions_angstrom": {"Sb": [[12.12, 14.12, 13.06], [0.87, 3.09, 6.82], [8.6, 10.72, 10.76], [8.42, 5.17, 4.33], [0.15, 10.56, 9.44], [1.39, 10.34, 4.21], [2.43, 6.89, 12.84], [4.9, 5.74, 1.25], [8.23, 1.95, 10.1], [13.43, 6.26, 0.76], [8.37, 10.3, 6.29], [10.09, 1.0, 1.87], [6.98, 13.5, 12.97], [11.99, 0.95, 5.9], [5.82, 12.46, 3.42], [3.75, 12.78, 6.8], [5.84, 8.91, 12.12], [7.1, 7.22, 8.42], [4.03, 4.73, 8.58], [3.95, 8.73, 6.89], [0.41, 6.7, 8.15], [10.98, 7.89, 12.46], [11.29, 4.71, 7.57], [4.96, 2.57, 12.64], [11.85, 8.71, 4.25], [8.37, 0.55, 5.33], [8.83, 7.26, 1.3], [11.15, 8.56, 8.64], [0.21, 13.92, 1.85], [0.83, 13.9, 9.31], [3.88, 9.99, 1.14], [2.36, 13.39, 12.93]], "Se": [[11.07, 3.38, 12.1], [13.13, 11.71, 4.27], [7.5, 10.73, 13.19], [13.3, 12.91, 6.29], [0.59, 1.51, 4.67], [3.55, 13.44, 4.34], [10.71, 1.38, 10.76], [6.17, 1.56, 6.56], [7.44, 4.67, 7.93], [6.25, 10.15, 9.73], [12.55, 9.08, 1.65], [13.66, 12.39, 14.21], [8.56, 7.58, 11.78], [7.63, 9.06, 2.87], [11.07, 5.77, 14.04], [4.96, 12.46, 0.96], [1.71, 11.07, 6.81], [12.58, 1.63, 1.49], [9.92, 0.49, 7.49], [3.89, 9.44, 4.32], [4.67, 13.96, 11.7], [2.18, 0.87, 0.65], [4.81, 2.69, 10.06], [14.13, 7.39, 12.84], [13.53, 5.14, 6.04], [12.45, 5.93, 9.55], [10.41, 10.97, 7.71], [9.01, 4.48, 9.71], [10.4, 13.68, 3.93], [5.26, 5.25, 12.99], [1.6, 4.72, 9.56], [1.48, 11.08, 1.74], [0.26, 8.06, 3.92], [9.37, 10.41, 3.86], [7.76, 4.77, 1.86], [5.76, 3.35, 5.15], [7.93, 13.29, 10.53], [2.67, 0.7, 7.77], [1.47, 8.38, 9.9], [6.11, 7.97, 0.74], [7.15, 12.61, 6.34], [9.7, 2.97, 4.68], [10.0, 13.32, 0.12], [2.8, 4.27, 3.77], [10.63, 9.58, 0.3], [6.01, 7.33, 6.05], [6.96, 0.5, 2.96], [11.68, 12.36, 11.07], [3.49, 10.07, 12.84], [10.65, 6.38, 3.29], [13.2, 2.03, 8.18], [0.01, 3.66, 13.89], [0.83, 3.25, 3.08], [12.95, 10.45, 11.65], [2.34, 11.89, 10.14], [10.0, 7.06, 6.86], [13.26, 8.78, 7.12], [13.28, 3.98, 11.7], [4.52, 2.63, 3.27], [2.53, 7.2, 1.12], [2.43, 6.71, 6.43], [4.81, 6.9, 9.73], [2.21, 4.23, 13.28], [7.61, 2.18, 12.68], [1.08, 0.93, 11.51]]}}, "density": {"method": "The volume that VASP's r²SCAN+rVV10 gave after the learned potential's quench.", "known_error": "It was about 4% under the measured density in 32 chalcogenide glasses and films.", "g_per_cm3": 5.16}, "thermal_conductivity": {"method": "Calculated by the harmonic theory of Allen and Feldman, in r²SCAN+rVV10 without spin, by our plane-wave PAW DFT code. That relaxed the cell's atoms again at its volume, to 0.003 eV/Å, and found its force constants by perturbation theory, at 300 eV and Γ. They were interpolated to 4×4×4 wavevectors. The long-ranged forces of the Born charges are left out in this cell, where the filled and empty levels at that k-point, which may be a defect's, lie within 0.5 eV, and the levels there are smeared by 0.05 eV. A mode's diffusivity sums its couplings to the others by the heat flux, and we gave that sum's delta function a Gaussian's standard deviation of 0.35 meV, which is four spacings of the lower half of the modes. The modes have Bose–Einstein statistics, and the structure is frozen at every temperature. Anharmonicity, the long free paths of sound waves, any electrons' heat and a film's interfaces are left out.", "known_error": "It usually reads low, and it failed its check on changes. For about 35 chalcogenide glasses and films at room temperature, it gave a median of about 0.75 of the measured value, and 0.6 to 1.15 for eight in ten. Most bulk selenides read about 0.7, as did Ge₂Sb₂Te₅, the best-measured film, while one laboratory's films and two Te-rich glasses mostly read high. It followed the changes among bulk Ge–Ga–Se glasses, but among like tellurides it did worse than assuming none. Other temperatures are unchecked, and many such glasses soften or crystallise below 600 K.", "at_300_k_w_per_m_k": 0.197, "along_x_y_and_z_at_300_k_w_per_m_k": [0.225, 0.204, 0.162], "by_temperature_w_per_m_k": {"100 K": 0.177, "150 K": 0.189, "200 K": 0.193, "250 K": 0.196, "300 K": 0.197, "400 K": 0.198, "500 K": 0.199, "600 K": 0.199}}, "notes_on_the_results": {"remarks": ["1 of the 6 melts showed Bragg peaks at first, and ended amorphous only when cooled again, faster."]}, "run_times": ["r²SCAN+rVV10 relaxation, perturbation theory and Allen–Feldman sums in our DFT code (97 atoms): 906 s on 16 vCPUs (AMD EPYC)."]}